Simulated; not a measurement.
{"molecule": "Nb(OMe)2", "what": "The cross section and rate for the ionisation of dimethoxoniobium by electrons, with its polarisability, in the gas", "formula": "C2H6NbO2", "ligands": {"OMe": "methoxo"}, "about": "Each species is calculated as one molecule in vacuum, in its lowest form found. Molecules are chosen to fill series, and some have never been made.", "series": ["The ions of M(OMe)2, in the gas", "The ions of NbX2, in the gas", "The ions of Nb(OMe)ₙ, in the gas"], "method": {"structure": "The lowest form found of the neutral, a quartet, from starts that the learned potential OrbMol-v2 proposed. It was relaxed in ωB97X-D3(BJ), in PySCF.", "cross_section": "The binary-encounter-Bethe (BEB) model of Kim and Rudd (Phys. Rev. A 50, 3954), a formula with no fitted constant, on the binding and kinetic energies of Hartree–Fock orbitals from PySCF 2.15.1. Those are in def2-TZVP. The level with the largest share (100%) of the orbital that ωB97X-D3(BJ)'s ion lacks is moved to ωB97M-V's vertical ionisation energy, as is any that lies above that, and the others keep Hartree–Fock's energies, which are often too deep. The rates depend strongly on those levels, so they're rougher than the peak. It's the total over all the ions that a collision gives, but leaves out excitation followed by autoionisation. Orbitals of like energies are listed together. Atoms beyond Ne have that basis uncontracted, and SBKJC core potentials, after Huo and Kim (Chem. Phys. Lett. 319, 576). Ionisation from those cores is left out.", "on_G₀W₀'s_levels": "The same sum, on ωB97X-D3(BJ)'s orbitals in that basis, with their binding energies from PySCF's G₀W₀ (density-fitted, by analytic continuation), and with no level moved. Each estimates a band of the photoelectron spectrum, without spin–orbit coupling, though beyond about 20 eV a real band often breaks up into satellites. Levels that DFT puts deeper than 40 eV only keep DFT's energies, and are marked so. A level's make-up is Löwdin's, in the free atoms' orbitals. Each spin has levels of its own, which only roughly stand for the ion's multiplets.", "dipole_and_polarisability": "ωB97M-V without its VV10 term, in PySCF, with all electrons in x2c-TZVPPall and diffuse functions. The polarisability is the electronic part alone, from the dipole in small static fields."}, "checks_against_measurements": ["On 1 measured peak cross section of a transition metal's compound, BEB on Hartree–Fock's levels is off by 0.30 Å² (2.0%), but that is too few to judge. BEB on G₀W₀'s levels is off by 9.7%.", "The rates, and the cross sections away from the peak, aren't checked.", "On 23 measured first photoelectron bands of transition metals' compounds (mostly closed shells), G₀W₀ is off by a mean of 0.25 eV (2.6%) and at most 0.7 eV, which passes the limit of 5% that was set beforehand. Their deeper levels aren't checked.", "On 16 measured polarisabilities (of hydrides, halides, three metallocenes and OsO4), ωB97M-V is off by a mean of 0.31 Å³ (3.6%), which passes the limit of 6% that was set beforehand, as do its trends. It had no case like this one, so this counts as unchecked."], "vertical_ionisation_energy_eV": {"ωB97M-V": 6.65, "PBE0-D3(BJ)": 6.82, "r²SCAN-D4": 7.01, "B2GP-PLYP-D3(BJ)": 6.73, "CCSD(T)": 6.87}, "Hartree–Fock_orbitals_[binding_eV,kinetic_eV,electrons]": [[7.3, 22.3, 1, "moved to the ionisation energy"], [9.1, 45.3, 2], [11.4, 51.7, 2], [11.8, 52.6, 2], [12.3, 47.7, 4], [15.6, 58.8, 2], [16.6, 34.1, 8], [17.6, 49.9, 2], [24.2, 44.9, 2], [24.9, 43.5, 2], [34.8, 71.4, 2], [35.8, 71.0, 2], [42.4, 46.6, 2], [45.2, 45.1, 1], [47.2, 44.9, 3], [73.0, 31.1, 1], [75.9, 30.6, 1], [306.5, 436.0, 4], [558.7, 794.4, 4]], "BEB_cross_section_Å²": {"8 eV": 0.3, "10 eV": 0.839, "12 eV": 1.49, "15 eV": 2.98, "20 eV": 5.65, "30 eV": 9.65, "50 eV": 13.0, "70 eV": 13.8, "100 eV": 13.6, "200 eV": 11.1, "500 eV": 6.64, "1000 eV": 4.06}, "its_peak": {"eV": 78, "Å²": 13.9}, "BEB_rate_coefficient_for_Maxwellian_electrons_m³_per_s": {"kT = 2 eV": {"value": 1e-15, "with_the_methods'_highest_and_lowest_ionisation_energies": [8.3e-16, 1e-15]}, "kT = 3 eV": {"value": 5.1e-15, "with_the_methods'_highest_and_lowest_ionisation_energies": [4.5e-15, 5.1e-15]}, "kT = 5 eV": {"value": 2.4e-14, "with_the_methods'_highest_and_lowest_ionisation_energies": [2.3e-14, 2.4e-14]}, "kT = 10 eV": {"value": 1e-13, "with_the_methods'_highest_and_lowest_ionisation_energies": [1e-13, 1e-13]}}, "on_G₀W₀'s_levels": {"G₀W₀_levels_[binding_eV,kinetic_eV,electrons,make-up]": [[6.9, 22.3, 1, "58% Nb 5s, 37% Nb 4d"], [7.1, 44.5, 2, "98% Nb 4d"], [10.5, 55.3, 4, "75% O 2p"], [11.2, 49.5, 4, "55% O 2p"], [14.4, 61.4, 2, "61% O 2p"], [15.4, 33.1, 8, "48% C 2p, 24% H 1s"], [16.2, 51.1, 2, "49% O 2p, 24% C 2p"], [21.7, 46.8, 2, "35% C 2s, 32% H 1s"], [22.2, 45.7, 2, "36% C 2s, 30% H 1s"], [29.7, 71.7, 2, "63% O 2s"], [30.4, 71.3, 2, "64% O 2s"], [38.4, 46.1, 2, "100% Nb 4p"], [41.1, 45.0, 3, "97% Nb 4p", "DFT's"], [41.8, 44.7, 1, "92% Nb 4p", "DFT's"], [64.9, 31.1, 1, "98% Nb 4s", "DFT's"], [66.4, 31.0, 1, "98% Nb 4s", "DFT's"], [280.6, 435.6, 4, "99% C 1s", "DFT's"], [522.6, 793.8, 4, "100% O 1s", "DFT's"]], "BEB_cross_section_Å²": {"8 eV": 0.419, "10 eV": 1.29, "12 eV": 2.4, "15 eV": 4.22, "20 eV": 7.54, "30 eV": 12.0, "50 eV": 15.5, "70 eV": 16.3, "100 eV": 15.9, "200 eV": 12.7, "500 eV": 7.54, "1000 eV": 4.59}, "its_peak": {"eV": 74, "Å²": 16.3}, "BEB_rate_coefficient_for_Maxwellian_electrons_m³_per_s": {"kT = 2 eV": 1.5e-15, "kT = 3 eV": 7.3e-15, "kT = 5 eV": 3.3e-14, "kT = 10 eV": 1.3e-13}, "agreement": "Its first level, at 6.93 eV, is 4% above ωB97M-V's vertical ionisation energy. Its peak is 18% above that on Hartree–Fock's levels, and its rate at kT = 3 eV is 44% above theirs."}, "in_ωB97M-V": {"dipole_moment_D": 0.02, "mean_polarisability_Å³": 14.4}, "atoms_in_ωB97X-D3(BJ)_Å": "Nb 0.000 0.000 0.000; C 0.018 -3.050 -1.224; O 0.014 -1.752 -0.708; H -0.582 -3.713 -0.592; H -0.401 -3.059 -2.236; H 1.041 -3.439 -1.266; C -0.044 3.040 1.250; O -0.022 1.749 0.717; H 0.298 3.765 0.503; H 0.613 3.101 2.123; H -1.060 3.307 1.557", "run_times": ["ωB97X-D3(BJ) relaxations of a neutral species, with its vibrations, and its single points in four functionals and with spin–orbit coupling, and its ions at that structure, its Hartree–Fock orbitals and its dipole in small fields, in PySCF (11 atoms): 637 s on 8 vCPUs (AMD EPYC).", "ωB97X-D3(BJ) single points of a neutral and its cation, with the neutral's Hartree–Fock orbitals and G0W0 levels, in PySCF (11 atoms): 87 s on 4 vCPUs (AMD EPYC)."]}